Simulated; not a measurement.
{"formula": "Mn2V3W(PO4)6", "space_group": "P1", "property": "relaxed structure and formation energy", "method": {"name": "r²SCAN+U (U = 1.7 eV on Mn, 1 eV on V and 3 eV on W)", "program": "dft", "known_error": "On oxides and halides with a U in our tests, it missed measured formation enthalpies by 0.03 eV per atom and volumes by 1% on average. Its competing phases and elements may have used any of our builds. Put on one zero, their energies agreed within 0.13 meV per atom in nine of ten, but about one magnetic run in fifty ended in another state."}, "notes": ["A learned potential took the relaxation's first steps, and DFT finished it. No distortion of lower symmetry was looked for, except any that an order of spins or orbitals brings, so the crystal may be unstable against one.", "The values with spin–orbit coupling rest on a further run, with no atom moved and the spins started along c. All the others leave it out.", "The hull is built from a list of measured and predicted phases of these elements, in the same method. Most of those were relaxed by a learned potential and then loosely by DFT, which in a few left the potential's cell as it was.", "The energies of the metals with a U, and of O₂, F₂ and Cl₂, each have a shift that is fitted to measured formation enthalpies.", "A label such as Mn1 counts that element's sites, in the structure's order.", "The formation energy is relative to Mn's fitted energy, V's fitted energy, W's fitted energy, black P (measured enthalpies usually start from red P or else from white P, which lies higher) and O₂'s fitted energy.", "Its gap is called direct or indirect in the zone of the magnetic cell, which is twice as large as the crystal's primitive cell and folds its bands.", "The formation energy isn't corrected for spin–orbit coupling.", "The gap in r²SCAN+U may be too narrow, but a U on Mo or W can also open a gap in a crystal that is really a metal.", "The magnetic orders were compared without spin–orbit coupling, which is strong on W, and can change which is lowest.", "r²SCAN+U can choose the wrong magnetic order, or give one to a crystal that really has none.", "With a U, an order of the d orbitals can distort a crystal far more than it really does."], "caution": "Some of these results are doubtful; see the notes after them.", "structure": {"cell": {"a": 8.551, "b": 8.565, "c": 8.614, "alpha": 119.69, "beta": 90.29, "gamma": 119.63}, "sites": [["Mn", "1a", 0, 0, 0], ["Mn", "1a", 0.4986, 0.0046, 0.503], ["V", "1a", 0.1396, 0.7211, 0.8629], ["V", "1a", 0.3545, 0.2896, 0.6451], ["V", "1a", 0.642, 0.7252, 0.3624], ["W", "1a", 0.8543, 0.2948, 0.1479], ["P", "1a", 0.0418, 0.806, 0.2577], ["P", "1a", 0.2522, 0.5112, 0.4676], ["P", "1a", 0.4516, 0.2164, 0.9606], ["P", "1a", 0.5348, 0.7952, 0.0448], ["P", "1a", 0.7451, 0.5087, 0.549], ["P", "1a", 0.9567, 0.2187, 0.7524], ["O", "1a", 0.0528, 0.8333, 0.0945], ["O", "1a", 0.0846, 0.3377, 0.2691], ["O", "1a", 0.1154, 0.1946, 0.6999], ["O", "1a", 0.1874, 0.6243, 0.62], ["O", "1a", 0.2351, 0.9691, 0.415], ["O", "1a", 0.2605, 0.0358, 0.944], ["O", "1a", 0.3018, 0.3752, 0.4906], ["O", "1a", 0.3822, 0.8273, 0.0127], ["O", "1a", 0.411, 0.6831, 0.4443], ["O", "1a", 0.4436, 0.1837, 0.7678], ["O", "1a", 0.499, 0.4342, 0.1182], ["O", "1a", 0.5077, 0.5888, 0.8853], ["O", "1a", 0.5588, 0.831, 0.2398], ["O", "1a", 0.5855, 0.3236, 0.5568], ["O", "1a", 0.6128, 0.1884, 0.0009], ["O", "1a", 0.6847, 0.6244, 0.5064], ["O", "1a", 0.7348, 0.9875, 0.0703], ["O", "1a", 0.762, 0.0413, 0.5952], ["O", "1a", 0.8129, 0.3915, 0.3885], ["O", "1a", 0.8858, 0.8247, 0.324], ["O", "1a", 0.9096, 0.6823, 0.739], ["O", "1a", 0.9352, 0.1859, 0.9193], ["O", "1a", 0.9955, 0.4387, 0.8221], ["O", "1a", 0.9976, 0.5761, 0.1882]], "relaxed_in": "r²SCAN+U (U = 1.7 eV on Mn, 1 eV on V and 3 eV on W)", "before_relaxation": {"source": "a calculated one from the Materials Project", "space_group": "R3", "cell": {"a": 8.723, "c": 21.395}, "sites": [["Mn", "3a", 0, 0, 0], ["Mn", "3a", 0, 0, 0.4954], ["V", "3a", 0, 0, 0.1396], ["V", "3a", 0, 0, 0.3519], ["V", "3a", 0, 0, 0.6385], ["W", "3a", 0, 0, 0.8516], ["P", "9b", 0.0046, 0.7118, 0.2451], ["P", "9b", 0.0389, 0.3714, 0.4101], ["O", "9b", 0.0006, 0.8035, 0.1852], ["O", "9b", 0.0026, 0.1954, 0.8049], ["O", "9b", 0.0162, 0.8334, 0.9145], ["O", "9b", 0.022, 0.1873, 0.4182], ["O", "9b", 0.1393, 0.4716, 0.3527], ["O", "9b", 0.1389, 0.6735, 0.9716], ["O", "9b", 0.1656, 0.6829, 0.2407], ["O", "9b", 0.1668, 0.4807, 0.7406]]}}, "values": {"formation_energy_eV_per_atom": -2.472, "energy_above_hull_meV_per_atom": 18, "band_gap_eV": 1.32, "gap_is_direct": false, "least_direct_gap_eV": 1.34, "density_g_per_cm3": 3.75, "volume_Å3_per_atom": 12.49, "magnetic_order": "antiferromagnetic", "kind_of_order_is_decided_in_this_method": true, "net_moment_μB_per_formula_unit": 0.0, "band_gap_with_spin_orbit_eV": 1.26, "dimensions_of_bonding": 3, "is_polar": true, "nearest_neighbours_Å": {"P–O": 1.49, "V–O": 1.92, "W–O": 1.92, "Mn–O": 2.17}, "neighbours": {"Mn1": "6 O at 2.17 to 2.35 Å", "Mn2": "6 O at 2.20 to 2.25 Å", "V1, V2 and V3": "6 O at 1.92 to 2.08 Å [VO₆ octahedron, angles 79 to 97°]", "W": "6 O (3 at 1.92, 2 at 2.00 and 1 at 2.01 Å) [WO₆ octahedron, angles 81 to 98°]", "P1, P2, P3, P4, P5 and P6": "4 O at 1.49 to 1.59 Å", "O1, O5, O6, O9, O10, O13, O14, O18 and O21": "1 P at 1.53 to 1.54 Å, 1 V at 2.01 to 2.08 Å and 1 Mn at 2.17 to 2.25 Å", "O2, O17 and O22": "1 P at 1.59 Å, 1 W at 2.00 to 2.01 Å (P–O–W 136 to 137°) and 1 Mn at 2.30 to 2.35 Å", "O3, O4, O7, O8, O11, O12, O16, O20 and O23": "1 P at 1.49 to 1.51 Å and 1 V at 1.92 to 1.99 Å (P–O–V 150 to 159°)", "O15, O19 and O24": "1 P at 1.57 Å and 1 W at 1.92 Å (P–O–W 152 to 154°)"}, "shortest_distances_of_other_pairs_Å": {"Mn–V": 2.93, "Mn–W": 3.08}, "lowest_mixture_of_other_formulas": [{"formula": "VPO4", "space_group": "Cmcm", "share_of_atoms": 0.5, "formation_energy_eV_per_atom": -2.574, "structure_is_from": "the Materials Project"}, {"formula": "Mn2P2O7", "space_group": "C2/m", "share_of_atoms": 0.306, "formation_energy_eV_per_atom": -2.459}, {"formula": "WO(PO4)", "space_group": "P2_12_12_1", "share_of_atoms": 0.194, "formation_energy_eV_per_atom": -2.329, "structure_is_from": "the Materials Project"}], "energy_above_that_mixture_meV_per_atom": 18}, "notes_on_the_results": {"notes": ["The crystal's relaxation began in space group R3 with 36 atoms in the primitive cell, and didn't keep that symmetry.", "Through its 6 O, Mn1 shares faces with 1 V and 1 W, and corners with 6 P. Through its 6 O, Mn2 shares faces with 2 V, and corners with 6 P. Through its 6 O, each V shares a face with 1 Mn, and corners with 6 P. Through its 6 O, W shares a face with 1 Mn, and corners with 6 P. Through its 4 O, each P shares corners with 2 Mn, 3 V and 1 W.", "No other structure of this formula was found to lie lower.", "Occupations of the d shells' natural orbitals, out of 1 for each spin, with U = 1.7 eV on Mn and 1 eV on V and 3 eV on W: Mn1, majority 1.00 × 2, 0.99 × 3 and minority 0.07 × 2, 0.03, 0.02 × 2; Mn2, majority 1.00 × 2, 0.99 × 3 and minority 0.07 × 2, 0.02 × 3; V1, majority 0.98 × 2, 0.23, 0.21, 0.14 and minority 0.20, 0.19, 0.10, 0.07, 0.06; V2, majority 0.99 × 2, 0.23, 0.20, 0.13 and minority 0.20, 0.18, 0.10, 0.07, 0.06. Other sites are left out.", "The electrons with a U may settle in several states, and this is the lowest that a search found in this cell. The orbitals with a U have less symmetry than the starting structure, and the atoms were free to follow."]}, "run_times": {"relaxation_and_ground_state": ["The learned potential PET-OMat, first guess at the structure, which DFT may not use (36 atoms): 12 s on 4 vCPUs (Intel Xeon).", "r²SCAN+U single point (36 atoms, 3×3×3 k-mesh, spin-polarised): 53 s on 16 vCPUs (AMD EPYC).", "r²SCAN+U search for the lowest filling of the orbitals, 2 runs (36 atoms, spin-polarised, light settings): 13 min (8 k-points) and 27 min (9 k-points) on 4 vCPUs (AMD EPYC).", "r²SCAN+U search for the lowest filling of the orbitals (72 atoms, 4 k-points, spin-polarised, light settings): 94 s on 16 vCPUs (Intel Xeon).", "r²SCAN+U single point, 78 runs (spin-polarised): from 21 s (72 atoms, 12 k-points, light settings) to 4.1 min (72 atoms, 45 k-points) on 16 vCPUs, summing to 51 min.", "r²SCAN+U relaxation, 7 runs (spin-polarised): from 94 s (72 atoms, 12 k-points, 6 steps) to 3.3 min (36 atoms, 108 k-points, 2 steps) on 16 vCPUs (AMD EPYC), summing to 15 min.", "r²SCAN+U single point with band energies, 3 runs (72 atoms, spin-polarised): from 60 s (8 k-points, bands at 11 k-points) to 4.4 min (45 k-points, bands at 37 k-points) on 16 vCPUs (AMD EPYC), summing to 9.6 min.", "r²SCAN+U+SOC single point with band energies (72 atoms, 8 k-points, bands at 11 k-points): 3.4 min on 16 vCPUs (AMD EPYC).", "Together these used 25 vCPU-hours."]}}